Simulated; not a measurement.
{"formula": "Y6GaBi2", "space_group": "P-62m", "property": "surface energy and work function", "of": {"face": "(1 0 -1 0)", "termination": "Y, with Bi at 0.50 Å beneath it as cut"}, "method": {"name": "r²SCAN+rVV10 on a slab", "program": "dft", "known_error": "In our r²SCAN tests on four faces of Fe and Ni, work functions were 0.25 to 1.0 eV too low, and Fe's mean surface energy matched measurement; other magnets' are untested."}, "notes": ["The slab was started in the crystal's magnetic order, and no other was tried at the face.", "The surface stress is rough: in our test on one face of a metal, it went from 0.8 to 1.9 N/m with the mesh and the thickness.", "The moments are sizes, for each element's outermost atoms, however deep those lie. Each is within a sphere whose radius is about 0.4 of its atom's shortest bond, so a change in that bond at the face changes the value by that alone.", "The cut breaks 16.6 Y–Bi (3.20 to 3.33 Å) and 11.1 Y–Y (3.66 Å) bonds per nm², for the two new faces together.", "The slab is bare and stoichiometric. A learned potential (PET-OMat) chose its cut and starting positions, from which r²SCAN+rVV10 relaxed it. A reconstruction may have been missed, and no other thickness was tried.", "The values leave out spin–orbit coupling.", "The remaining notes are on the crystal's structure and ground state.", "r²SCAN+rVV10 can give a metal moments that are too large, or that the real one lacks, and can choose the wrong order."], "structure": {"cell": {"a": 8.23, "c": 4.382}, "sites": [["Y", "3f", 0.4039, 0, 0], ["Y", "3g", 0.7596, 0, 0.5], ["Ga", "1a", 0, 0, 0], ["Bi", "2d", "1/3", "2/3", 0.5]], "relaxed_in": "r²SCAN+rVV10", "starting_structure": "a calculated one, made by putting other elements into a structure from the Materials Project or the Crystallography Open Database and relaxing it with the learned potential PET-OMat", "slab": {"atoms": 18, "thickness_A": 14.3, "surface_cell": {"a": 4.38, "b": 8.23, "gamma": 90.0}}}, "values": {"surface_energy_J_per_m2": 1.06, "work_function_eV": 3.3, "tensile_surface_stress_averaged_over_directions_N_per_m": 0.5, "outer_atoms_move_out_from_slab_middle_A": {"Y": -0.24}, "moment_within_spheres_of_topmost_atoms_μB": {"Y": 0.51}, "their_moment_within_spheres_in_the_crystal_μB": {"Y": 0.51}}, "ground_state": {"method": "r²SCAN+rVV10", "program": "dft", "energy_above_hull_meV_per_atom": 0, "magnetic_order": "ferromagnetic"}, "run_times": {"this_property": ["The learned potential PET-OMat, first guess at the structure, which DFT may not use (9 atoms): 6 s on 4 vCPUs (Intel Xeon).", "The learned potential PET-OMat, screening and relaxations of candidate slabs, 3 runs (at most 96 atoms): from 23 s (1 face) to 4.2 min (10 faces) on 16 vCPUs (AMD EPYC), summing to 5.3 min.", "r²SCAN+rVV10 relaxation in a fixed cell, 3 runs (spin-polarised, cell with vacuum): from 2.2 min (18 atoms, 45 k-points, 6 steps) to 9.2 min (27 atoms, 25 k-points, 5 steps) on 16 vCPUs (Intel Xeon), summing to 16 min.", "r²SCAN+rVV10 single point, 6 runs (spin-polarised): from 34 s (9 atoms, 735 k-points) to 10 min (27 atoms, 52 k-points, cell with vacuum) on 16 vCPUs (Intel Xeon), summing to 17 min.", "Together these used 10 vCPU-hours.", "These runs were for 3 cuts of its faces together."]}}